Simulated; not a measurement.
{"formula": "ZrNiZnAl", "space_group": "F-43m", "property": "relaxed structure and formation energy", "method": {"name": "r²SCAN", "program": "dft", "known_error": "On alloys and other crystals with few anions or none in our tests, it missed measured formation enthalpies by 0.05 eV per atom and volumes by 1.5% on average. Its competing phases and elements may have used any of our builds. Put on one zero, their energies agreed within 0.13 meV per atom in nine of ten, but about one magnetic run in fifty ended in another state."}, "notes": ["A learned potential took the relaxation's first steps, and DFT finished it. No distortion of lower symmetry was looked for, except any that an order of spins or orbitals brings, so the crystal may be unstable against one.", "The hull is built from a list of measured and predicted phases of these elements, in the same method. Most of those were relaxed by a learned potential and then loosely by DFT, which in a few left the potential's cell as it was.", "In our tests the cohesive energies of 22 transition metals missed by 0.4 eV per atom on average, and a compound carries its elements' errors in proportion.", "The states at the Fermi level are averaged over about 0.1 eV.", "Our list of phases has no other structure of this formula, so none was compared."], "structure": {"cell": {"a": 6.216}, "sites": [["Zr", "4a", 0, 0, 0], ["Ni", "4c", 0.25, 0.25, 0.25], ["Zn", "4d", 0.75, 0.75, 0.75], ["Al", "4b", 0.5, 0.5, 0.5]], "relaxed_in": "r²SCAN", "before_relaxation": {"source": "a calculated one from the Alexandria database", "space_group": "F-43m", "cell": {"a": 6.271}, "sites": [["Zr", "4a", 0, 0, 0], ["Ni", "4c", 0.25, 0.25, 0.25], ["Zn", "4d", 0.75, 0.75, 0.75], ["Al", "4b", 0.5, 0.5, 0.5]]}}, "values": {"formation_energy_eV_per_atom": -0.469, "energy_above_hull_meV_per_atom": 95, "cohesive_energy_eV_per_atom": 4.32, "band_gap_eV": 0.0, "states_at_fermi_level_per_eV_per_atom": 0.37, "unenhanced_sommerfeld_coefficient_mJ_per_K2_per_mol_of_atoms": 0.86, "density_g_per_cm3": 6.7, "volume_Å3_per_atom": 15.01, "magnetic_order": "none", "dimensions_of_bonding": 3, "is_polar": false, "nearest_neighbours_Å": {"Ni–Al": 2.69, "Zr–Ni": 2.69, "Zr–Zn": 2.69}, "neighbours": {"Zr": "4 Ni at 2.69 Å, 4 Zn at 2.69 Å and 6 Al at 3.11 Å", "Ni": "4 Al at 2.69 Å, 4 Zr at 2.69 Å and 6 Zn at 3.11 Å", "Zn": "4 Zr at 2.69 Å, 4 Al at 2.69 Å and 6 Ni at 3.11 Å", "Al": "4 Ni at 2.69 Å, 4 Zn at 2.69 Å and 6 Zr at 3.11 Å"}, "lowest_mixture_of_other_formulas": [{"formula": "ZrZn2", "space_group": "Fd-3m", "share_of_atoms": 0.375, "formation_energy_eV_per_atom": -0.374, "structure_is_from": "the Materials Project"}, {"formula": "ZrNiAl", "space_group": "P-62m", "share_of_atoms": 0.375, "formation_energy_eV_per_atom": -0.677, "structure_is_from": "the Materials Project"}, {"formula": "NiAl", "space_group": "Pm-3m", "share_of_atoms": 0.25, "formation_energy_eV_per_atom": -0.676, "structure_is_from": "the Materials Project"}], "energy_above_that_mixture_meV_per_atom": 95}, "notes_on_the_results": {"notes": ["The formation energy is relative to ω-Zr (lower in r²SCAN than its usual form), ferromagnetic fcc Ni, hcp Zn and fcc Al.", "No lower state came from starting with parallel or opposed spins."]}, "run_times": {"relaxation_and_ground_state": ["The learned potential PET-OMat, first guess at the structure, which DFT may not use (4 atoms): 10 s on 4 vCPUs (AMD EPYC).", "r²SCAN single point, 7 runs: from 4 s (4 atoms, 8×8×8 k-mesh, spin-polarised, light settings) to 19 s (8 atoms, 256 k-points, spin-polarised, light settings) on 4 vCPUs, summing to 79 s.", "r²SCAN relaxation, 2 runs (4 atoms): 8 s (15×15×15 k-mesh, 2 steps) and 17 s (9×9×9 k-mesh, 5 steps) on 4 vCPUs.", "r²SCAN single point with band energies (4 atoms, 9×9×9 k-mesh, bands at 132 k-points): 10 s on 4 vCPUs (Intel Xeon).", "Together these used 8.3 vCPU-minutes."]}}